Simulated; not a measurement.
{"formula": "Zr3Cu4Zn2", "space_group": "P-3m1", "property": "optical response and colour of a metal", "method": {"name": "r²SCAN", "program": "dft", "known_error": "In our tests on 21 metals, its reflectance near 633 nm missed the measured one by 4 percentage points in the median, but by 19 to 28 in copper, TiN and AuAl₂, and in an earlier test by 38 in VN."}, "notes": ["The spectrum is that of independent particles, without local fields or spin–orbit coupling. The free electrons' damping isn't calculated, but taken as 0.1 eV. The transitions between bands are smeared by 0.1 eV, and their lifetimes, which would smooth peaks and dips, are left out.", "A reflectance is a flat surface's at normal incidence, and the colour is that of its mirror reflection in daylight. They and ε are means over polarisations. The film is free-standing and has that mean ε, and the sunlight is AM1.5G. The sphere is far smaller than the wavelength, and a value for a range is a mean over photon energy.", "r²SCAN puts the filled d bands of Cu too high, so any transitions from them begin too low, in a true metal by some tenths of an eV.", "The lowest plasmon is taken as the first energy at which ε₁ rises through zero with an ε₂ under 2, or under 5 if that zero is sharp. The strongest peak of energy loss can lie far higher. Over 8 eV ε₁ often grazes zero, so the plasmon can be many eV wide, and another zero could have counted. Its energy hasn't been tested against measurement."], "structure": {"cell": {"a": 4.471, "c": 8.165}, "sites": [["Zr", "1a", 0, 0, 0], ["Zr", "2d", "1/3", "2/3", 0.3995], ["Cu", "2c", 0, 0, 0.345], ["Cu", "2d", "1/3", "2/3", 0.0743], ["Zn", "2d", "1/3", "2/3", 0.7711]], "relaxed_in": "r²SCAN", "starting_structure": "a calculated one from the Alexandria database"}, "values": {"unscreened_plasma_energy_of_free_electrons_eV": 2.9, "least_unscreened_plasma_energy_over_polarisations_eV": 2.78, "polarisation_of_plasmon_and_onset": "along c", "lowest_plasmon_eV": 14.45, "interband_onset_eV": null, "reflectance_percent": {"450 nm": 47, "550 nm": 47, "633 nm": 52, "650 nm": 53}, "permittivity_at_633_nm": {"ε1": -1.3, "ε2": 16}, "interband_ε2": {"0.5 eV": 55, "0.75 eV": 48, "1 eV": 40, "1.25 eV": 39, "1.5 eV": 25, "2 eV": 15, "3 eV": 14, "5 eV": 9.4}, "plasmonic_quality_−ε1/ε2_at_633_nm": 0.08, "colour_CIELAB": {"L*": 75, "a*": 3, "b*": 1, "C*": 3}, "sunlight_absorbed_by_an_opaque_piece_percent": 44, "daylight_through_a_10_nm_film_percent": 29, "width_of_hyperbolic_range_eV": 0.0, "absorption_of_a_small_sphere_in_water_um2_per_um3": {"400 to 700 nm": 16, "700 to 1350 nm": 5.0}, "mean_interband_ε2_from_800_to_2500_nm": 41}, "ground_state": {"method": "r²SCAN", "program": "dft", "energy_above_hull_meV_per_atom": 84, "magnetic_order": "none"}, "notes_on_the_results": {"notes": ["The free electrons' plasma energy is 2.90 eV (2.8 across c and 3.1 along c). The plasmon is given for light polarised along c, where the crystal conducts best. That polarisation's ε₁ first rises through zero at 0.43 eV, but with an ε₂ of 68 that is too damped to count as a plasmon. The lowest zero that is sharp, or has little loss, is the plasmon at 14.45 eV.", "For light polarised along c, the ε₂ of the transitions between bands is already over 1 at 0.3 eV, the lowest energy that is looked at, so no onset is given. A clear window, in which it stays under 1 just above the plasmon, is looked for only where the plasmon lies under 5 eV.", "At 633 nm, depending on the polarisation, it reflects 50% across c and 56% along c, a contrast of 6 points.", "The absorption of a small sphere of it in water has no strong, clear peak between 0.5 and 5 eV, but rises to 50 μm² per μm³ by 5 eV. The sphere's plasmon needs ε₁ near −3.5 and a small ε₂.", "From 3.83 eV to 4.73 eV, ε₁ is negative for one polarisation and positive for another, and that is the widest of several such stretches. But to count as hyperbolic it has to be larger in size than ε₂ in both, and no such range is 0.05 eV wide. Within that stretch it comes nearest at 4.14 eV, where ε is −0.98 + 11i across c and 1.1 + 11i along c.", "The remaining notes are on the crystal's structure and ground state.", "Another structure of this formula, one from Alexandria in space group Cccm, lies 46 meV per atom below the crystal."]}, "run_times": {"this_property": ["r²SCAN single point with independent-particle optics (9 atoms, 450 k-points, 127 bands, k·p interpolation between the k-points): 52 s on 4 vCPUs (AMD EPYC)."]}}